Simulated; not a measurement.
{"subject": "Diffusion of La along the Σ5 (310)[001] symmetric tilt boundary of Mo (bcc)", "series": ["Solutes and the host's own atoms diffusing along the Σ5 (310)[001] symmetric tilt boundary of Mo (bcc), in which the moving element changes", "Diffusion of La along grain boundaries of Mo (bcc), in which the boundary changes", "Diffusion of La along the Σ5 (310)[001] symmetric tilt boundary of metals, in which the host changes"], "method": "Plane-wave PAW r²SCAN, at a cutoff of 450 eV, with no spin–orbit coupling, zero-point energy, tunnelling or entropy. The periodic cell has 130 sites and one defect, 9.3 Å from its images. Its size is fixed, as are the atoms at its second boundary, 13.2 Å away. The perfect crystal's cell has 128 sites, and meshes that are about as dense. A learned potential proposed the defect's forms and the hops between them, some of several atoms at once, within about 4.5 Å of the boundary. An optimiser of ours then relaxed on r²SCAN's forces the forms that might be lowest, and the forms and saddles of the lowest routes, aiming at 0.03 eV/Å, on 5 k-points and with a Gaussian smearing of 0.25 eV. Those runs had no spin. It passed by those of the host's hops that the potential, corrected by the case's DFT results, put about 0.3 eV or more under their route's top. Hops in which atoms pass from site to site in a ring round the cell were left out. Each relaxed hop was traced from end to end, in steps that move no atom by more than about 1 Å, so a short one may have no points but its ends and its top. No frequencies were calculated. Each energy is a single point on 26 k-points, with a search for lower electronic states, extrapolated from a smearing of 0.15 eV. There the program solves a few k-points and interpolates to the rest, and the search's trials take a coarser mesh. The other methods are such single points on r²SCAN's deciding structures, on 26 k-points, scaled to their own volume of Mo: PBEsol (300 eV, lengths × 0.9932) and RPBE (300 eV, lengths × 1.008). Lengths, charges and moments are r²SCAN's. A route is a chain of hops that carries La on without end, at least partly along the named direction, and its migration barrier is its highest point over that defect's lowest form. A guest and its vacancy or extra atom travel together, within about half the cell's width, so routes on which they part are left out. Each activation energy counts from the lowest state in its own cell, so where the boundary binds the mover it can have a higher one than the crystal and still carry more. An activation energy adds the cost of forming that defect from the lowest state of La in the same cell, with the host's atoms taken from or given to the perfect crystal.", "known_errors": "In random cases without a gap, a second search, twice as hard and on another potential, changed the easiest direction's value by 0.03 eV on average (2% of the mean value), and by over 0.1 eV in 4 of 32, and the other direction's by 0.02 eV on average (1% of the mean value), and by over 0.1 eV in 3 of 32. In tests, mostly of metals' grain boundaries, a new search in a cell of about twice the area changed the easiest direction's value by 0.15 eV on average (8% of the mean value), and by over 0.1 eV in 7 of 12, and the other direction's by 0.13 eV on average (6% of the mean value), and by over 0.1 eV in 3 of 11. One ordered boundary or interface at 0 K isn't a real one, which is more disordered and has many routes.", "lab_check": "This sort missed its lab check, of activation energies in metals. Differences between guests in one metal were off by 0.41 eV, or 148% of their measured size. Differences between metals' self-diffusion were off by 0.50 eV, or 54% of their measured size. Most guests' measurements are of the triple product, which includes segregation, and were compared with the route's top over the guest in the perfect crystal. The median of three of our higher-energy boundaries stood for a polycrystal. Each was taken in its easiest direction, though a real polycrystal needs the harder ones too.", "clean_boundary": {"method": "r²SCAN", "crystal": "bcc", "sigma": 5, "disorientation_deg": 36.87, "energy_J_m2": 1.835, "excess_volume_A": 0.24, "work_of_separation_J_m2": 4.91, "roomiest_hole_radius_A": 2.19, "roomiest_hole_radius_in_the_bulk_A": 1.76, "repeat_in_coincidence_cells": 1, "found_by": "A search of 1,734 trials on interatomic potentials, ranked by the learned PET-MAD, varied the grains' slide, the boundary's number of atoms and its repeat, at the crystal's composition. r²SCAN relaxed the lowest candidates, and this is the lowest of those that ended soundly, or the simplest that ties with it."}, "doubts": ["Some of these results are doubtful; see the notes after them."], "in_the_perfect_crystal": [{"defect": "La on a site", "searched": {"PET-MAD": {"starts": 5, "forms": 1}, "r²SCAN": {"forms": 1}}, "forms": [{"form": "A", "La": {"neighbours_A": {"Mo": [2.79, 2.79, 2.79, 2.79, 2.79, 2.79, 2.79, 2.79, 3.23, 3.23, 3.23, 3.23, 3.23, 3.23]}, "next_atom_beyond_those_A": 4.47, "Voronoi_volume_A3": 16.8, "from_the_nearest_Mo_site_A": 0.0, "Bader_charge_e": 0.42}, "over_the_lowest_form_eV": {"r²SCAN": 0.0}}], "lowest_form_over_the_lowest_state_of_La_here_eV": {"r²SCAN": 0.0, "PBEsol": 0.0, "RPBE": 0.0}}, {"defect": "La in place of Mo, with one Mo vacancy", "searched": {"PET-MAD": {"starts": 25, "forms": 6, "paths": 15}, "r²SCAN": {"forms": 2, "paths": 1}}, "forms": [{"form": "A", "La": {"neighbours_A": {"Mo": [2.77, 2.77, 2.78, 2.78, 2.78, 2.78]}, "next_atom_beyond_those_A": 3.44, "Voronoi_volume_A3": 21.0, "from_the_nearest_Mo_site_A": 1.36, "Bader_charge_e": 0.7}, "emptiest_Mo_site_before_it_was_emptied": {"neighbours_A": {"Mo": [2.73, 2.73, 2.73, 2.73, 2.73, 2.73, 2.73, 2.73, 3.15, 3.15, 3.15, 3.15, 3.15, 3.15]}, "next_atom_beyond_those_A": 4.46, "Voronoi_volume_A3": 15.6}, "nearest_atom_to_that_site_now_A": 1.37, "La_to_that_A": 1.37, "over_the_lowest_form_eV": {"r²SCAN": 0.0}}, {"form": "B", "La": {"neighbours_A": {"Mo": [2.77, 2.77, 2.79, 2.79, 2.8, 2.8, 2.82, 2.82, 3.21, 3.21, 3.23, 3.23, 3.25, 3.25]}, "next_atom_beyond_those_A": 4.44, "Voronoi_volume_A3": 16.8, "from_the_nearest_Mo_site_A": 0.05, "Bader_charge_e": 0.43}, "emptiest_Mo_site_before_it_was_emptied": {"neighbours_A": {"Mo": [2.73, 2.73, 2.73, 2.73, 2.73, 2.73, 2.73, 2.73, 3.15, 3.15, 3.15, 3.15, 3.15, 3.15]}, "next_atom_beyond_those_A": 4.46, "Voronoi_volume_A3": 15.6}, "nearest_atom_to_that_site_now_A": 2.67, "La_to_that_A": 4.41, "over_the_lowest_form_eV": {"r²SCAN": 1.47}}], "lowest_form_over_the_lowest_state_of_La_here_eV": {"r²SCAN": 1.51, "PBEsol": 1.65, "RPBE": 1.36}, "main_hops": [{"hop": 1, "between_forms": ["A", "B"], "atoms_that_move_A": [["Mo", 2.7], ["La", 1.32]], "La_at_the_top": {"neighbours_A": {"Mo": [2.75, 2.75, 2.76, 2.85, 2.88, 2.88, 2.97, 3.07, 3.13, 3.17, 3.17, 3.31, 3.31, 3.32]}, "next_atom_beyond_those_A": 4.27, "Voronoi_volume_A3": 17.8, "Bader_charge_e": 0.55}, "top_over_its_two_ends_eV": {"r²SCAN": [2.47, 1.01]}, "top_over_the_lowest_form_eV": {"r²SCAN": 2.47}}], "lowest_route_in_any_direction": {"hops_in_a_repeat": 4, "repeat_A": 3.15, "highest_hop": 1, "migration_barrier_eV": {"r²SCAN": 2.47, "PBEsol": 2.24, "RPBE": 2.2}}}, {"defect": "La as an interstitial, or on a site beside an interstitial Mo atom", "not_calculated": "The learned potential put this defect's forms, and any routes that it found, over 1 eV above another's."}], "at_the_boundary": [{"defect": "La on a site", "searched": {"PET-MAD": {"starts": 21, "forms": 5}, "r²SCAN": {"forms": 1}}, "forms": [{"form": "A", "La": {"height_A": 0.0, "neighbours_A": {"Mo": [2.72, 2.72, 2.88, 2.88, 3.05, 3.05, 3.14, 3.14, 3.27, 3.27, 3.29, 3.29, 3.42, 3.42]}, "next_atom_beyond_those_A": 3.99, "Voronoi_volume_A3": 19.6, "from_the_nearest_Mo_site_A": 0.19, "Bader_charge_e": 0.7}, "over_the_lowest_form_eV": {"r²SCAN": 0.0}}], "lowest_form_over_the_lowest_state_of_La_here_eV": {"r²SCAN": 0.32, "PBEsol": 0.24, "RPBE": 0.43}}, {"defect": "La in place of Mo, with one Mo vacancy", "searched": {"PET-MAD": {"starts": 167, "forms": 132, "paths": 551}, "r²SCAN": {"forms": 17, "paths": 20, "further_tops_looked_at": 10}}, "forms": [{"form": "A", "La": {"height_A": 0.01, "neighbours_A": {"Mo": [2.95, 2.96, 3.03, 3.2, 3.2, 3.23, 3.24, 3.34, 3.36, 3.54, 3.55, 3.65, 3.68, 3.7, 3.7, 3.71, 3.73]}, "next_atom_beyond_those_A": 4.13, "Voronoi_volume_A3": 24.0, "from_the_nearest_Mo_site_A": 1.26, "Bader_charge_e": 1.14}, "emptiest_Mo_site_before_it_was_emptied": {"height_A": 1.19, "neighbours_A": {"Mo": [2.53, 2.63, 2.63, 2.64, 2.73, 2.77, 3.09, 3.09, 3.12, 3.15, 3.15, 3.2, 3.32]}, "next_atom_beyond_those_A": 3.95, "Voronoi_volume_A3": 16.4}, "nearest_atom_to_that_site_now_A": 1.28, "La_to_that_A": 1.28, "over_the_lowest_form_eV": {"r²SCAN": 0.0}}, {"form": "B", "La": {"height_A": 0.19, "neighbours_A": {"Mo": [2.6, 2.77, 2.78, 2.83, 3.1, 3.24, 3.26, 3.31]}, "next_atom_beyond_those_A": 3.38, "Voronoi_volume_A3": 21.9, "from_the_nearest_Mo_site_A": 0.82, "Bader_charge_e": 0.79}, "emptiest_Mo_site_before_it_was_emptied": {"height_A": 1.19, "neighbours_A": {"Mo": [2.53, 2.63, 2.63, 2.64, 2.73, 2.77, 3.09, 3.09, 3.12, 3.15, 3.15, 3.2, 3.32]}, "next_atom_beyond_those_A": 3.95, "Voronoi_volume_A3": 16.4}, "nearest_atom_to_that_site_now_A": 2.4, "La_to_that_A": 2.4, "over_the_lowest_form_eV": {"r²SCAN": 2.08}}, {"form": "C", "La": {"height_A": 0.04, "neighbours_A": {"Mo": [2.56, 2.67, 2.81, 3.0, 3.02, 3.12, 3.13]}, "next_atom_beyond_those_A": 3.28, "Voronoi_volume_A3": 21.7, "from_the_nearest_Mo_site_A": 0.72, "Bader_charge_e": 0.75}, "emptiest_Mo_site_before_it_was_emptied": {"height_A": 0.0, "neighbours_A": {"Mo": [2.63, 2.63, 2.63, 2.63, 2.99, 2.99, 3.09, 3.09, 3.15, 3.15, 3.2, 3.2, 3.29, 3.29]}, "next_atom_beyond_those_A": 4.19, "Voronoi_volume_A3": 17.3}, "nearest_atom_to_that_site_now_A": 2.45, "La_to_that_A": 2.45, "over_the_lowest_form_eV": {"r²SCAN": 2.31}}, {"form": "D", "La": {"height_A": 0.03, "neighbours_A": {"Mo": [2.66, 2.73, 2.89, 2.9, 3.05, 3.06, 3.12, 3.2, 3.29, 3.29, 3.3, 3.34, 3.41, 3.43]}, "next_atom_beyond_those_A": 3.89, "Voronoi_volume_A3": 19.7, "from_the_nearest_Mo_site_A": 0.23, "Bader_charge_e": 0.73}, "emptiest_Mo_site_before_it_was_emptied": {"height_A": 0.0, "neighbours_A": {"Mo": [2.63, 2.63, 2.63, 2.63, 2.99, 2.99, 3.09, 3.09, 3.15, 3.15, 3.2, 3.2, 3.29, 3.29]}, "next_atom_beyond_those_A": 4.19, "Voronoi_volume_A3": 17.3}, "nearest_atom_to_that_site_now_A": 2.35, "La_to_that_A": 5.02, "over_the_lowest_form_eV": {"r²SCAN": 2.72}}, {"form": "E", "La": {"height_A": 0.96, "neighbours_A": {"Mo": [2.49, 2.72, 2.83, 2.92, 2.92, 2.99, 3.06]}, "next_atom_beyond_those_A": 3.26, "Voronoi_volume_A3": 18.9, "from_the_nearest_Mo_site_A": 0.33, "Bader_charge_e": 0.61}, "emptiest_Mo_site_before_it_was_emptied": {"height_A": 1.19, "neighbours_A": {"Mo": [2.53, 2.63, 2.63, 2.64, 2.73, 2.77, 3.09, 3.09, 3.12, 3.15, 3.15, 3.2, 3.32]}, "next_atom_beyond_those_A": 3.95, "Voronoi_volume_A3": 16.4}, "nearest_atom_to_that_site_now_A": 2.19, "La_to_that_A": 4.49, "over_the_lowest_form_eV": {"r²SCAN": 2.84}}], "lowest_form_over_the_lowest_state_of_La_here_eV": {"r²SCAN": 0.0, "PBEsol": 0.0, "RPBE": 0.0}, "main_hops": [{"hop": 1, "between_forms": ["C", "C"], "atoms_that_move_A": [["La", 1.74]], "La_at_the_top": {"height_A": 0.0, "neighbours_A": {"Mo": [2.57, 2.57, 2.76, 2.76]}, "next_atom_beyond_those_A": 3.25, "Voronoi_volume_A3": 22.4, "Bader_charge_e": 0.8}, "top_over_its_two_ends_eV": {"r²SCAN": [0.14, 0.14]}, "top_over_the_lowest_form_eV": {"r²SCAN": 2.45}}, {"hop": 2, "between_forms": ["C", "D"], "atoms_that_move_A": [["Mo", 3.0]], "Mo_at_the_top": {"height_A": 0.04, "neighbours_A": {"Mo": [2.47, 2.5, 2.54, 2.54]}, "next_atom_beyond_those_A": 3.17, "Voronoi_volume_A3": 19.5, "Bader_charge_e": 0.05}, "top_over_its_two_ends_eV": {"r²SCAN": [1.08, 0.67]}, "top_over_the_lowest_form_eV": {"r²SCAN": 3.39}}, {"hop": 3, "between_forms": ["C", "one that isn't listed"], "atoms_that_move_A": [["Mo", 1.94]], "Mo_at_the_top": {"height_A": 1.41, "neighbours_A": {"Mo": [2.4, 2.67, 2.67, 2.76, 2.85, 3.08]}, "next_atom_beyond_those_A": 3.19, "Voronoi_volume_A3": 19.6, "Bader_charge_e": 0.09}, "top_over_the_lowest_form_eV": {"r²SCAN": 3.41}}, {"hop": 4, "between_forms": ["D", "B"], "atoms_that_move_A": [["Mo", 2.24]], "Mo_at_the_top": {"height_A": 0.66, "neighbours_A": {"Mo": [2.56, 2.58, 2.65, 2.65, 2.89, 2.99]}, "next_atom_beyond_those_A": 3.24, "Voronoi_volume_A3": 20.6, "Bader_charge_e": 0.09}, "top_over_its_two_ends_eV": {"r²SCAN": [0.79, 1.43]}, "top_over_the_lowest_form_eV": {"r²SCAN": 3.51}}, {"hop": 5, "between_forms": ["one that isn't listed", "one that isn't listed"], "atoms_that_move_A": [["Mo", 3.08], ["La", 1.56]], "La_at_the_top": {"height_A": 1.06, "neighbours_A": {"Mo": [2.51, 2.7, 2.76, 2.92, 2.98, 2.98, 3.08, 3.18, 3.22]}, "next_atom_beyond_those_A": 3.28, "Voronoi_volume_A3": 18.9, "Bader_charge_e": 0.55}, "top_over_the_lowest_form_eV": {"r²SCAN": 3.63}}, {"hop": 6, "between_forms": ["A", "E"], "atoms_that_move_A": [["Mo", 3.16], ["La", 1.03]], "La_at_the_top": {"height_A": 0.63, "neighbours_A": {"Mo": [2.58, 2.76, 2.88, 3.02, 3.08, 3.11, 3.14, 3.16, 3.27, 3.27]}, "next_atom_beyond_those_A": 3.41, "Voronoi_volume_A3": 20.2, "Bader_charge_e": 0.73}, "top_over_its_two_ends_eV": {"r²SCAN": [3.77, 0.92]}, "top_over_the_lowest_form_eV": {"r²SCAN": 3.77}}], "lowest_route_along_[001]": {"hops_in_a_repeat": 16, "repeat_A": {"[001]": 3.15, "[1-30]": 0.0}, "highest_hop": 4, "migration_barrier_eV": {"r²SCAN": 3.51, "PBEsol": 3.5, "RPBE": 3.4}}, "lowest_route_along_[1-30]": {"hops_in_a_repeat": 14, "repeat_A": {"[001]": 1.58, "[1-30]": 4.98}, "highest_hop": 6, "migration_barrier_eV": {"r²SCAN": 3.77, "PBEsol": 3.68, "RPBE": 3.61}}}, {"defect": "La as an interstitial, or on a site beside an interstitial Mo atom", "searched": {"PET-MAD": {"starts": 153, "forms": 35, "paths": 679}, "r²SCAN": {"forms": 10, "paths": 6, "further_tops_looked_at": 20}}, "forms": [{"form": "A", "La": {"height_A": 0.95, "neighbours_A": {"Mo": [2.67, 2.81, 2.87, 2.89, 2.97, 3.03, 3.13, 3.13, 3.24, 3.28, 3.42]}, "next_atom_beyond_those_A": 3.52, "Voronoi_volume_A3": 19.9, "from_the_nearest_Mo_site_A": 0.39, "Bader_charge_e": 0.76}, "Mo_atom_farthest_off_a_site": {"height_A": 0.01, "neighbours_A": {"Mo": [2.45, 2.48, 2.5, 2.53, 2.79, 2.81, 2.89, 2.96]}, "next_atom_beyond_those_A": 3.37, "Voronoi_volume_A3": 16.0, "from_the_nearest_Mo_site_A": 1.64}, "La_to_that_A": 3.69, "host_atoms_well_off_their_sites": 3, "over_the_lowest_form_eV": {"r²SCAN": 0.0}}, {"form": "B", "La": {"height_A": 0.01, "neighbours_A": {"Mo": [2.73, 2.78, 2.99, 3.02, 3.03, 3.08, 3.09, 3.11, 3.22, 3.32, 3.33, 3.38]}, "next_atom_beyond_those_A": 3.47, "Voronoi_volume_A3": 20.4, "from_the_nearest_Mo_site_A": 0.37, "Bader_charge_e": 0.83}, "Mo_atom_farthest_off_a_site": {"height_A": 0.24, "neighbours_A": {"Mo": [2.35, 2.41, 2.49, 2.56, 2.67, 2.67, 2.77, 2.83]}, "next_atom_beyond_those_A": 3.11, "Voronoi_volume_A3": 14.2, "from_the_nearest_Mo_site_A": 1.7}, "La_to_that_A": 3.11, "host_atoms_well_off_their_sites": 1, "over_the_lowest_form_eV": {"r²SCAN": 0.19}}, {"form": "C", "La": {"height_A": 0.03, "neighbours_A": {"Mo": [2.58, 2.8, 2.83, 2.9, 3.02, 3.03, 3.05, 3.08, 3.21, 3.27]}, "next_atom_beyond_those_A": 3.44, "Voronoi_volume_A3": 19.5, "from_the_nearest_Mo_site_A": 0.67, "Bader_charge_e": 0.73}, "Mo_atom_farthest_off_a_site": {"height_A": 0.19, "neighbours_A": {"Mo": [2.36, 2.48, 2.48, 2.56, 2.67, 2.83, 2.91, 3.01]}, "next_atom_beyond_those_A": 3.11, "Voronoi_volume_A3": 15.1, "from_the_nearest_Mo_site_A": 1.42}, "La_to_that_A": 5.09, "host_atoms_well_off_their_sites": 2, "over_the_lowest_form_eV": {"r²SCAN": 0.7}}, {"form": "D", "La": {"height_A": 0.0, "neighbours_A": {"Mo": [2.6, 2.61, 2.61, 2.61, 2.79, 2.79]}, "next_atom_beyond_those_A": 3.21, "Voronoi_volume_A3": 17.8, "from_the_nearest_Mo_site_A": 1.58, "Bader_charge_e": 0.5}, "host_atoms_well_off_their_sites": 2, "over_the_lowest_form_eV": {"r²SCAN": 0.72}}, {"form": "E", "La": {"height_A": 0.97, "neighbours_A": {"Mo": [2.55, 2.58, 2.63, 2.64, 2.67]}, "next_atom_beyond_those_A": 3.01, "Voronoi_volume_A3": 17.7, "from_the_nearest_Mo_site_A": 1.25, "Bader_charge_e": 0.48}, "Mo_atom_farthest_off_a_site": {"height_A": 0.53, "neighbours_A": {"Mo": [2.43, 2.49, 2.53, 2.81, 2.81, 2.82, 2.94, 3.05, 3.1], "La": [2.58]}, "next_atom_beyond_those_A": 3.73, "Voronoi_volume_A3": 15.5, "from_the_nearest_Mo_site_A": 1.52}, "La_to_that_A": 2.58, "host_atoms_well_off_their_sites": 1, "over_the_lowest_form_eV": {"r²SCAN": 1.27}}], "lowest_form_over_the_lowest_state_of_La_here_eV": {"r²SCAN": 2.15, "PBEsol": 2.0, "RPBE": 2.13}, "main_hops": [{"hop": 1, "between_forms": ["D", "one that isn't listed"], "atoms_that_move_A": [["Mo", 0.83]], "Mo_at_the_top": {"height_A": 0.03, "neighbours_A": {"Mo": [2.42, 2.46, 2.49, 2.68, 2.75], "La": [2.73]}, "next_atom_beyond_those_A": 3.07, "Voronoi_volume_A3": 16.2, "Bader_charge_e": -0.16}, "top": "Its higher end, as no barrier was found between the two.", "top_over_the_lowest_form_eV": {"r²SCAN": 0.78}}, {"hop": 2, "between_forms": ["C", "one that isn't listed"], "atoms_that_move_A": [["Mo", 0.86]], "Mo_at_the_top": {"height_A": 0.1, "neighbours_A": {"Mo": [2.4, 2.45, 2.52, 2.67, 2.85, 2.99], "La": [2.74]}, "next_atom_beyond_those_A": 3.05, "Voronoi_volume_A3": 16.2, "Bader_charge_e": -0.14}, "top_over_the_lowest_form_eV": {"r²SCAN": 0.79}}, {"hop": 3, "between_forms": ["B", "C"], "atoms_that_move_A": [["Mo", 2.44], ["Mo", 1.56], ["Mo", 1.17]], "Mo_at_the_top": {"height_A": 0.95, "neighbours_A": {"Mo": [2.42, 2.44, 2.55, 2.61, 2.7, 2.72, 2.86], "La": [2.74]}, "next_atom_beyond_those_A": 3.19, "Voronoi_volume_A3": 15.2, "Bader_charge_e": -0.26}, "top_over_its_two_ends_eV": {"r²SCAN": [0.71, 0.2]}, "top_over_the_lowest_form_eV": {"r²SCAN": 0.9}}, {"hop": 4, "between_forms": ["E", "D"], "atoms_that_move_A": [["La", 2.9], ["Mo", 1.51], ["Mo", 1.07], ["Mo", 1.0]], "La_at_the_top": {"height_A": 0.17, "neighbours_A": {"Mo": [2.52, 2.53, 2.56, 2.59, 2.7, 2.82, 2.91, 3.12]}, "next_atom_beyond_those_A": 3.41, "Voronoi_volume_A3": 16.8, "Bader_charge_e": 0.21}, "top_over_its_two_ends_eV": {"r²SCAN": [1.38, 1.93]}, "top_over_the_lowest_form_eV": {"r²SCAN": 2.64}}], "lowest_route_along_[001]": {"hops_in_a_repeat": 7, "repeat_A": {"[001]": 3.15, "[1-30]": 0.0}, "highest_hop": 3, "migration_barrier_eV": {"r²SCAN": 0.9, "PBEsol": 0.87, "RPBE": 0.84}}, "lowest_route_along_[1-30]": {"hops_in_a_repeat": 2, "repeat_A": {"[001]": 1.58, "[1-30]": 4.98}, "highest_hop": 4, "migration_barrier_eV": {"r²SCAN": 2.64, "PBEsol": 2.53, "RPBE": 2.61}}}], "result": {"in the perfect crystal": {"carried_in_r²SCAN_by": "La in place of Mo, with one Mo vacancy", "activation_energy_eV": {"r²SCAN": 3.99, "PBEsol": 3.89, "RPBE": 3.56}}, "along [001]": {"carried_in_r²SCAN_by": "La as an interstitial, or on a site beside an interstitial Mo atom", "activation_energy_eV": {"r²SCAN": 3.05, "PBEsol": 2.87, "RPBE": 2.97}}, "along [1-30]": {"carried_in_r²SCAN_by": "La in place of Mo, with one Mo vacancy", "activation_energy_eV": {"r²SCAN": 3.77, "PBEsol": 3.68, "RPBE": 3.61}}, "segregation_energy_eV_negative_if_bound": {"r²SCAN": -2.05, "PBEsol": -1.82, "RPBE": -2.06}, "easiest_top_over_the_lowest_state_in_the_perfect_crystal_eV": {"r²SCAN": 1.0, "PBEsol": 1.06, "RPBE": 0.91}, "easiest_direction_less_the_perfect_crystal_eV": {"r²SCAN": -0.94, "PBEsol": -1.02, "RPBE": -0.59}, "agreement": "The methods agree on the sign. In r²SCAN, PBEsol and RPBE the activation energy is lower along the boundary. They span 0.43 eV, or 42% of the largest.", "with_the_segregation_energy_counted": {"about": "That difference plus the segregation energy is the change in the activation energy of the flux of La, while it's dilute and in equilibrium with the perfect crystal. A strongly bound one soon fills its sites, and then gains less.", "easiest_direction_less_the_perfect_crystal_eV": {"r²SCAN": -2.98, "PBEsol": -2.83, "RPBE": -2.65}, "agreement": "The methods agree on the sign. In r²SCAN, PBEsol and RPBE that flux has a lower activation energy along the boundary. They span 0.33 eV, or 11% of the largest."}, "log10_rates": {"about": "The common logarithm of (kT/h) exp(−E/kT), per second, with that activation energy as E. The prefactor is assumed, and entropies and correlation are left out, so it may be off by a few powers of ten.", "at_100_C": {"easiest direction": {"r²SCAN": -28.3, "PBEsol": -25.9, "RPBE": -27.2, "spread": 2.4}, "perfect crystal": {"r²SCAN": -41.0, "PBEsol": -39.6, "RPBE": -35.2, "spread": 5.8}}, "at_400_C": {"easiest direction": {"r²SCAN": -9.7, "PBEsol": -8.3, "RPBE": -9.1, "spread": 1.4}, "perfect crystal": {"r²SCAN": -16.7, "PBEsol": -16.0, "RPBE": -13.5, "spread": 3.2}}}}, "structures": {"of": "La as an interstitial, or on a site beside an interstitial Mo atom, at the boundary, relaxed in r²SCAN", "cell_A": [[7.8769, 4.9818, 0.0], [-7.8769, 4.9818, 0.0], [0.0, 0.0, 26.3914]], "boundary_at_z_A": 13.2, "symbols": "Mo Mo Mo Mo Mo Mo Mo Mo Mo Mo Mo Mo Mo Mo Mo Mo Mo Mo Mo Mo Mo Mo Mo Mo Mo Mo Mo Mo Mo Mo Mo Mo Mo Mo Mo Mo Mo Mo Mo Mo Mo Mo Mo Mo Mo Mo Mo Mo Mo Mo Mo Mo Mo Mo Mo Mo Mo Mo Mo Mo Mo Mo Mo Mo Mo Mo Mo Mo Mo Mo Mo Mo Mo Mo Mo Mo Mo Mo Mo Mo Mo Mo Mo Mo Mo Mo Mo Mo Mo Mo Mo Mo Mo Mo Mo Mo Mo Mo Mo Mo Mo Mo Mo Mo Mo Mo Mo Mo Mo Mo Mo Mo Mo Mo Mo Mo Mo Mo Mo Mo Mo Mo Mo Mo Mo Mo Mo Mo Mo Mo La", "lowest_form_A": [[-3.15, 9.43, 0.0], [-3.57, 6.48, 1.19], [-2.73, 6.48, 25.2], [0.0, 9.43, 0.0], [-0.42, 6.48, 1.19], [0.42, 6.48, 25.2], [1.58, 4.44, 0.0], [1.15, 1.5, 1.19], [2.0, 1.5, 25.2], [3.15, 9.43, 0.0], [2.73, 6.48, 1.19], [3.57, 6.48, 25.2], [6.3, 9.43, 0.0], [5.88, 6.48, 1.19], [6.72, 6.48, 25.2], [-1.92, 8.47, 2.08], [-1.96, 5.45, 3.07], [-3.54, 7.46, 4.07], [-1.98, 9.44, 5.05], [-2.0, 6.44, 6.02], [-3.6, 8.44, 7.01], [-3.6, 5.43, 7.97], [-2.05, 7.44, 8.95], [-0.44, 9.44, 9.98], [-3.68, 6.42, 10.81], [-1.94, 8.48, 11.95], [-2.41, 5.94, 12.94], [-1.02, 8.47, 14.4], [-2.65, 6.49, 15.45], [-2.65, 9.53, 16.38], [-1.12, 7.54, 17.44], [-2.71, 5.53, 18.39], [-2.72, 8.52, 19.36], [-1.16, 6.51, 20.38], [-1.17, 9.5, 21.35], [-2.76, 7.5, 22.32], [-4.35, 5.49, 23.32], [-1.24, 8.49, 24.31], [1.23, 8.47, 2.08], [1.2, 5.45, 3.07], [-0.39, 7.46, 4.07], [1.17, 9.44, 5.04], [1.16, 6.44, 6.02], [-0.44, 8.43, 7.02], [-0.44, 5.42, 7.99], [1.12, 7.44, 8.97], [2.67, 9.38, 10.01], [-0.55, 6.41, 10.8], [1.04, 8.38, 12.0], [0.02, 6.06, 13.2], [1.96, 8.51, 14.47], [0.55, 6.54, 15.63], [0.44, 9.56, 16.4], [2.05, 7.55, 17.45], [0.46, 5.52, 18.43], [0.43, 8.52, 19.38], [1.99, 6.51, 20.38], [1.98, 9.5, 21.35], [0.39, 7.5, 22.32], [-1.2, 5.48, 23.32], [1.91, 8.49, 24.31], [2.81, 3.49, 2.08], [2.77, 0.47, 3.08], [1.18, 2.48, 4.07], [2.75, 4.45, 5.04], [2.73, 1.46, 6.03], [1.13, 3.45, 7.02], [1.12, 0.46, 7.99], [2.67, 2.45, 8.98], [4.27, 4.47, 9.96], [1.07, 1.36, 10.91], [2.47, 5.97, 13.56], [2.93, 0.47, 13.15], [3.82, 3.49, 14.52], [1.99, 1.57, 15.38], [2.1, 4.54, 16.43], [3.61, 2.54, 17.42], [2.02, 0.56, 18.37], [2.01, 3.53, 19.37], [3.57, 1.53, 20.36], [3.56, 4.51, 21.35], [1.96, 2.52, 22.32], [0.38, 0.5, 23.31], [3.49, 3.5, 24.31], [4.38, 8.47, 2.08], [4.35, 5.45, 3.08], [2.76, 7.46, 4.07], [4.32, 9.44, 5.04], [4.3, 6.44, 6.03], [2.71, 8.43, 7.03], [2.7, 5.43, 8.01], [4.25, 7.44, 9.0], [5.76, 9.41, 10.03], [2.64, 6.4, 10.97], [4.1, 8.32, 12.06], [5.12, 5.68, 13.3], [5.23, 8.62, 14.44], [3.72, 6.61, 15.57], [3.61, 9.56, 16.39], [5.21, 7.54, 17.41], [3.61, 5.52, 18.41], [3.59, 8.53, 19.37], [5.15, 6.51, 20.37], [5.13, 9.49, 21.35], [3.54, 7.51, 22.32], [1.95, 5.49, 23.32], [5.06, 8.49, 24.31], [7.53, 8.47, 2.08], [7.5, 5.45, 3.08], [5.91, 7.46, 4.08], [7.47, 9.44, 5.04], [7.46, 6.44, 6.03], [5.86, 8.43, 7.04], [5.84, 5.44, 8.03], [7.39, 7.44, 9.01], [8.9, 9.42, 9.93], [5.85, 6.4, 10.98], [7.02, 8.4, 12.17], [7.95, 5.66, 13.24], [8.4, 8.63, 14.52], [6.77, 6.57, 15.39], [6.8, 9.53, 16.39], [8.35, 7.53, 17.4], [6.76, 5.55, 18.39], [6.74, 8.52, 19.37], [8.29, 6.51, 20.36], [8.28, 9.49, 21.36], [6.69, 7.5, 22.32], [5.1, 5.48, 23.32], [8.21, 8.48, 24.31], [2.43, 3.42, 12.25]], "top_of_the_easiest_route_A": [[-3.15, 9.43, 0.0], [-3.57, 6.48, 1.19], [-2.73, 6.48, 25.2], [0.0, 9.43, 0.0], [-0.42, 6.48, 1.19], [0.42, 6.48, 25.2], [1.58, 4.44, 0.0], [1.15, 1.5, 1.19], [2.0, 1.5, 25.2], [3.15, 9.43, 0.0], [2.73, 6.48, 1.19], [3.57, 6.48, 25.2], [6.3, 9.43, 0.0], [5.88, 6.48, 1.19], [6.72, 6.48, 25.2], [-1.9, 8.49, 2.08], [-1.93, 5.49, 3.08], [-3.51, 7.5, 4.07], [-1.94, 9.5, 5.05], [-1.96, 6.52, 6.03], [-3.54, 8.52, 7.02], [-3.55, 5.54, 8.02], [-1.99, 7.53, 8.98], [-0.43, 9.55, 9.99], [-3.57, 6.56, 10.98], [-2.03, 8.57, 11.9], [2.74, 3.59, 11.91], [-1.13, 8.58, 14.44], [-2.63, 6.57, 15.72], [-2.77, 9.45, 16.4], [-1.12, 7.47, 17.46], [-2.74, 5.42, 18.42], [-2.76, 8.44, 19.37], [-1.19, 6.44, 20.37], [-1.2, 9.44, 21.35], [-2.79, 7.46, 22.32], [-4.36, 5.45, 23.32], [-1.24, 8.47, 24.31], [1.25, 8.49, 2.08], [1.22, 5.48, 3.08], [-0.36, 7.51, 4.08], [1.21, 9.5, 5.04], [1.2, 6.52, 6.04], [-0.39, 8.52, 7.03], [-0.4, 5.53, 7.98], [1.17, 7.54, 8.99], [2.7, 9.54, 10.0], [-0.37, 6.54, 10.83], [1.05, 8.49, 11.98], [1.8, 5.56, 13.26], [2.02, 8.4, 14.38], [0.45, 6.44, 15.49], [0.44, 9.42, 16.41], [1.97, 7.37, 17.37], [0.4, 5.42, 18.37], [0.41, 8.43, 19.38], [1.96, 6.44, 20.35], [1.95, 9.44, 21.35], [0.37, 7.46, 22.32], [-1.21, 5.45, 23.32], [1.91, 8.47, 24.31], [2.82, 3.5, 2.09], [2.79, 0.5, 3.08], [1.22, 2.52, 4.07], [2.79, 4.52, 5.05], [2.78, 1.54, 6.03], [1.18, 3.54, 7.02], [1.17, 0.55, 7.99], [2.77, 2.56, 8.98], [4.34, 4.58, 9.99], [1.08, 1.62, 10.84], [4.61, 5.52, 13.16], [2.4, 0.9, 12.74], [3.7, 3.21, 14.3], [1.99, 1.37, 15.42], [2.01, 4.41, 16.33], [3.55, 2.45, 17.42], [1.97, 0.45, 18.4], [1.96, 3.46, 19.35], [3.53, 1.46, 20.36], [3.52, 4.46, 21.34], [1.94, 2.48, 22.32], [0.36, 0.47, 23.32], [3.48, 3.49, 24.31], [4.4, 8.49, 2.09], [4.37, 5.49, 3.08], [2.79, 7.5, 4.07], [4.35, 9.5, 5.05], [4.35, 6.51, 6.03], [2.76, 8.52, 7.02], [2.75, 5.54, 8.02], [4.31, 7.54, 9.0], [5.86, 9.53, 10.0], [2.76, 6.54, 11.0], [4.2, 8.51, 11.91], [5.61, 7.84, 13.93], [4.18, 10.02, 14.14], [3.56, 6.4, 15.38], [3.55, 9.33, 16.52], [5.14, 7.43, 17.36], [3.54, 5.43, 18.37], [3.56, 8.42, 19.39], [5.11, 6.44, 20.34], [5.1, 9.43, 21.35], [3.52, 7.45, 22.32], [1.94, 5.45, 23.31], [5.06, 8.47, 24.31], [7.55, 8.49, 2.08], [7.52, 5.48, 3.08], [5.94, 7.51, 4.07], [7.51, 9.49, 5.04], [7.5, 6.52, 6.03], [5.91, 8.52, 7.03], [5.9, 5.54, 8.02], [7.45, 7.54, 8.96], [9.06, 9.55, 9.98], [5.88, 6.56, 11.0], [7.46, 8.49, 11.89], [7.61, 5.64, 13.12], [8.54, 8.32, 14.34], [6.76, 6.32, 15.49], [6.73, 9.38, 16.32], [8.3, 7.43, 17.39], [6.7, 5.44, 18.4], [6.7, 8.43, 19.34], [8.26, 6.44, 20.36], [8.25, 9.44, 21.34], [6.67, 7.46, 22.31], [5.09, 5.45, 23.31], [8.21, 8.47, 24.3], [-1.25, 5.83, 13.2]]}, "notes_on_the_results": {"doubts": ["For La as an interstitial, or on a site beside an interstitial Mo atom, at the boundary: at its highest point along [1-30] the two sides have sheared by 0.5 Å, which one defect couldn't do to a wide boundary, so that barrier may depend on the cell's width."]}, "run_times": ["search for forms and paths on the learned potential PET-MAD, 28 runs (127 to 131 atoms): 1 to 3,777 s each on 8 vCPUs (AMD EPYC 9755).", "search for forms and paths on the learned potential PET-MAD, 2 runs (129 to 131 atoms): 1,671 to 2,680 s each on 16 vCPUs (Intel Xeon 6975P-C, Intel Xeon Platinum 8488C).", "force constants on the learned potential PET-MAD, from which DFT's optimiser starts, 20 runs (129 to 131 atoms): 36 to 162 s each on 8 vCPUs (AMD EPYC 9755).", "r²SCAN relaxations of forms, paths and saddles in the DFT code, 26 runs (129 to 131 atoms): 11 to 170 s each on one H100.", "r²SCAN single point, with a search for lower electronic states, in the DFT code, 25 runs (127 to 131 atoms): 33 to 58 s each on one H100.", "PBEsol stresses of the perfect crystal, for its lattice, in the DFT code (1 atoms): 5 s on 16 vCPUs (AMD EPYC).", "PBEsol single point, with a search for lower electronic states, in the DFT code, 10 runs (127 to 131 atoms): 21 to 33 s each on one H100.", "RPBE stresses of the perfect crystal, for its lattice, in the DFT code (1 atoms): 4 s on 16 vCPUs (AMD EPYC).", "RPBE single point, with a search for lower electronic states, in the DFT code, 10 runs (127 to 131 atoms): 20 to 40 s each on one H100.", "r²SCAN single point, with a search for lower electronic states, in the DFT code, 2 runs (128 to 130 atoms): 265 to 606 s each on 16 vCPUs (AMD EPYC).", "PBEsol single point, with a search for lower electronic states, in the DFT code, 2 runs (128 to 130 atoms): 143 to 260 s each on 16 vCPUs (AMD EPYC).", "RPBE single point, with a search for lower electronic states, in the DFT code, 2 runs (128 to 130 atoms): 108 to 254 s each on 16 vCPUs (AMD EPYC).", "r²SCAN relaxations of forms, paths and saddles in the DFT code, 4 runs (127 to 128 atoms): 589 to 1,581 s each on 8 vCPUs (AMD EPYC 9755)."]}